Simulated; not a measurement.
{"title": "SiHCl(g) → SiHCl*, at a bare Si atom on otherwise H-covered 3C-SiC(001)-2×1", "sort": "addition to dangling bonds", "process": "epitaxy on 3C-SiC from the vapour, or its doping, pretreatment or contamination", "equation": "SiHCl(g) → SiHCl*", "surface": "H-covered 3C-SiC(001)-2×1: rows of dimers, eight to a cell, on the face that ends in Si. Each dangling bond bears H, except at the reacting site. The site is the two atoms of one dimer (Si and Si), of which the first bears nothing and the second H. The step takes place at the first of those two atoms. What it costs to uncover a site isn't counted. In the equation, * marks a group on the surface.", "molecules": ["chlorosilylene"], "series": [{"series": "addition to dangling bonds, as the reaction changes (crystal: 3C-SiC; face: (001)-2×1; cover of the other sites: H; other atom's group: H; at a bare Si atom)", "what_changes": "the reaction", "here": "SiHCl(g) → SiHCl*"}], "method": {"slab": "The slab has 7 atomic layers, and was built at the bulk's r²SCAN+rVV10 lattice constants. Its lowest two layers are held, as is the underside's ending of H on dimers. The top's reconstruction and cover were chosen, and weren't tested against others. For this record DFT relaxed all but the 48 held atoms of the slab's 143 (Si₆₄C₄₈H₃₁), in a periodic cell of 12.31 by 12.31 Å at 90° (1.52 nm²) that is 25 Å high.", "dft": "Plane-wave PAW DFT in our DFT code, with a cutoff of 510 eV (around which the plane waves fade out), a 2×2 mesh of k-points shifted from Γ by 0.5 and 0.5 of a step, Gaussian smearing of 0.02 eV and a dipole correction. Each gas is one molecule in a box, at the same cutoff. Structures were converged on r²SCAN+rVV10's own forces, to 0.03 eV/Å unless a doubt says otherwise, by our optimiser, in which a learned potential only chooses the next point. Each energy is then a single point with a search for lower electronic states, magnetic ones included. The values in HSE06-D3(BJ), rev-vdW-DF2, RPBE and ωB97M-V are such single points on r²SCAN+rVV10's structures, and not those methods' own minima or saddles. RPBE has no dispersion term, so can put a state that dispersion binds, as it does a large adsorbed molecule, far too high.", "search": "Paths were searched with the potential PET-MAD (PET-MAD-S 1.6, learned from r²SCAN without spin), with D3(BJ) added. From 1 choice of reacting atoms it relaxed 112 poses with the bonds half made, tried to climb from 18 of them to saddles, and drove the bonds from 10 other starts, and found 16 paths, repeats included. One of the lowest paths was then tried in DFT. A lower path, or another reaction altogether, may exist. Any barrier between the gas and the path's start wasn't searched for in DFT.", "zero_point_terms": "They are harmonic, from the vibrations of 10 atoms at and around the reacting bonds, with all the others held. Each is for r²SCAN+rVV10's own states, and needn't suit a method whose value is between others."}, "known_errors": ["This sort of step missed our check against measurements. Against the measured activation energy of acetylene's sticking on Si(001), with zero-point terms added and the lowest of our mechanisms, r²SCAN+rVV10 was 0.50 eV too low (311% of its size). On the same structures the error was 0.48 eV (302%) in HSE06-D3(BJ), 0.41 eV (255%) in rev-vdW-DF2, 0.01 eV (6%) in RPBE. An apparent activation energy of sticking is only a rough measure of the saddle's energy from the gas.", "In 94 random steps of this kind, a second search with two to four times the tries found a path more than 0.1 eV lower, or one with no barrier, in 6, where barriers averaged 1.0 eV. Six slower ones hadn't ended, and neither search can find a mechanism that wasn't among its routes.", "On our structures, mostly of non-metals, VASP's single points repeated 133 of r²SCAN+rVV10's barriers to 0.008 eV on average (1% of their mean size), and 159 reaction energies to 0.012 eV (1%). A finer k-mesh moved such values by under 0.01 eV on average (under 1%), and by 0.17 eV at most.", "Energies are electronic ones, extrapolated to no smearing, with no zero-point, thermal or entropy terms and no spin–orbit coupling. They hold for this slab and coverage, and the slab's size wasn't varied for this case."], "reacting_bonds": {"site_and_mechanism": "one Si atom bonds to the bare site", "bonds_to_form": ["Si144–Si11"]}, "outcome": "No barrier was found along this path. DFT followed it downhill to the reacted state. It starts 0.43 eV below the reactants apart, with the gas's nearest atom 3.4 Å from one of the surface's.", "values": [{"quantity": "barrier from the path's start to its end", "definition": "No saddle was found, in r²SCAN+rVV10. The other methods didn't test that.", "eV": {"r²SCAN+rVV10": 0.0}}, {"quantity": "reaction energy", "definition": "The energy of the path's end less that of the reactants apart. It's negative where the step releases energy. The product is the minimum in which this path ends, and may not be the lowest.", "eV": {"r²SCAN+rVV10": -2.37, "HSE06-D3(BJ)": -2.59, "rev-vdW-DF2": -2.09, "RPBE": -1.57, "ωB97M-V": -2.1}, "agreement": "The slab's 4 methods with dispersion agree on the sign, and span 0.50 eV, or 21% of r²SCAN+rVV10's value. RPBE, without dispersion, has the same sign as r²SCAN+rVV10.", "zero_point_term_to_add_eV": {"r²SCAN+rVV10": 0.09}}], "states": {"about": "All of these are r²SCAN+rVV10's, unless a key names another method. An atom's number is its place in the cell, and a bonded neighbour is any atom within about 1.3 times the sum of the covalent radii, which at a saddle can be a mere contact. Energies count from the surface before the step, with any arriving gas far away. Stiff vibrations are the harmonic ones above 1300 cm⁻¹, of the atoms around the reacting bonds alone. Bader's charges are left out where their basins were doubtful, and on a slab with covalent bonds between like atoms, where their signs can mislead. Löwdin's are on another scale, and are too positive by the electrons that their orbitals miss, as their mean shows. Atoms' moments are Hirshfeld's. A slab's gap and edges are those of the whole thin slab at its k-points, surface states and underside included, so they aren't the material's own. Those points omit Γ, so they can overstate even the slab's gap, and serve only to compare states. Where a molecule has no bound empty level, its LUMO is a state of its box. The dipole is the whole cell's, and is positive where its positive end is on top.", "in_order": [{"state": "the surface before the step", "is": "a minimum", "stiff_vibrations_per_cm": [2206], "bonded_neighbours_Å": {"Si11": "C23 1.89, C27 1.89, Si12 2.39"}, "loewdin_charges_e": {"Si11": 0.49, "mean of all atoms": 0.04}, "moments_muB": {"cell": 1.0, "Si11": 0.58}, "gap_eV": {"r²SCAN+rVV10": 1.61, "HSE06-D3(BJ)": 2.01}, "band_edges_from_the_vacuum_eV": {"r²SCAN+rVV10": {"highest_filled": -5.09, "lowest_empty": -3.47}, "HSE06-D3(BJ)": {"highest_filled": -5.32, "lowest_empty": -3.32}}, "dipole_e_Å": 0.11}, {"state": "the arriving gas", "is": "a molecule of SiHCl", "stiff_vibrations_per_cm": [2000], "bonded_neighbours_Å": {"Si144": "H146 1.53, Cl145 2.08"}, "loewdin_charges_e": {"Si144": 0.46, "mean of all atoms": 0.06}, "homo_lumo_gap_eV": {"r²SCAN+rVV10": 2.43, "HSE06-D3(BJ)": 3.25}}, {"state": "the path's start", "is": "no minimum, but the point from which DFT's free relaxation began, as the potential's search placed it", "energy_eV": -0.43, "lengths_Å": {"Si144–Si11": 3.75}}, {"state": "the path's end", "is": "a minimum", "energy_eV": -2.37, "lengths_Å": {"Si144–Si11": 2.35}, "stiff_vibrations_per_cm": [2179, 2214], "bonded_neighbours_Å": {"Si11": "C23 1.89, C27 1.90, Si144 2.35, Si12 2.39", "Si144": "H146 1.49, Cl145 2.08, Si11 2.35"}, "loewdin_charges_e": {"Si11": 0.5, "Si144": 0.41, "mean of all atoms": 0.04}, "moments_muB": {"cell": 1.0, "Si144": 0.61, "Cl145": 0.11}, "gap_eV": {"r²SCAN+rVV10": 1.76, "HSE06-D3(BJ)": 2.18}, "dipole_e_Å": -0.06}]}, "structures": {"about": "Positions in Å of the reacting groups and the atoms that hold them, with the vacuum along +z. The slab is periodic in its plane, so two bonded atoms may be printed a cell apart. The minima and saddles are r²SCAN+rVV10's.", "the path's start": "Si11 6.52 6.16 13.83; Si12 8.91 6.16 13.80; C23 6.17 4.61 12.79; C27 6.17 7.70 12.79; Si144 6.17 6.01 17.56; Cl145 7.98 6.28 18.57; H146 5.57 7.37 17.94", "the path's end": "Si11 6.50 6.15 13.81; Si12 8.89 6.16 13.79; C23 6.18 4.61 12.76; C27 6.17 7.70 12.77; Si144 5.63 5.97 15.98; Cl145 7.16 5.23 17.18; H146 5.20 7.25 16.60"}, "run_times": ["relaxations with the learned potential PET-MAD and D3(BJ) (143 atoms): 43 s on 8 vCPUs (AMD EPYC).", "search for the step's paths with the learned potential PET-MAD and D3(BJ) (146 atoms): 1,527 s on 16 vCPUs (AMD EPYC).", "r²SCAN+rVV10 relaxation in our DFT code, with the learned potential PET-MAD choosing the steps (143 atoms): 181 s on 16 vCPUs (AMD EPYC).", "r²SCAN+rVV10 single point in our DFT code, with a search for lower electronic states, 3 runs (143 to 146 atoms): 152 to 794 s each on 16 vCPUs (AMD EPYC, Intel Xeon).", "r²SCAN+rVV10 relaxation of a molecule in our DFT code, with the learned potential PET-MAD choosing the steps (3 atoms): 22 s on 8 vCPUs (Intel Xeon).", "r²SCAN+rVV10 single point of a molecule in our DFT code, with a search for lower electronic states (3 atoms): 26 s on 8 vCPUs (AMD EPYC).", "r²SCAN+rVV10 search for saddles and their ends in our DFT code, with the learned potential PET-MAD choosing the steps (146 atoms): 458 s on 16 vCPUs (AMD EPYC).", "rev-vdW-DF2 single point of a molecule in our DFT code, with a search for lower electronic states (3 atoms): 26 s on 8 vCPUs (AMD EPYC).", "RPBE single point of a molecule in our DFT code, with a search for lower electronic states (3 atoms): 14 s on 8 vCPUs (AMD EPYC).", "HSE06-D3(BJ) single point of a molecule in our DFT code, with a search for lower electronic states (3 atoms): 21 s on 8 vCPUs (AMD EPYC).", "ωB97M-V single point of a molecule in our DFT code, with a search for lower electronic states (3 atoms): 48 s on 8 vCPUs (AMD EPYC).", "rev-vdW-DF2 single point in our DFT code, with a search for lower electronic states, 2 runs (143 to 146 atoms): 141 to 219 s each on 16 vCPUs (Intel Xeon).", "RPBE single point in our DFT code, with a search for lower electronic states, 2 runs (143 to 146 atoms): 157 to 217 s each on 16 vCPUs (AMD EPYC 9755, Intel Xeon).", "HSE06-D3(BJ) single point in our DFT code, with a search for lower electronic states, 2 runs (143 to 146 atoms): 24 to 34 s each on one H100.", "ωB97M-V single point in our DFT code, with a search for lower electronic states, 2 runs (143 to 146 atoms): 74 to 78 s each on one H100.", "r²SCAN+rVV10 force constants by finite differences in our DFT code, 2 runs (143 to 146 atoms): 1,467 to 3,791 s each on 16 vCPUs (Intel Xeon, Intel Xeon 6975P-C).", "r²SCAN+rVV10 force constants by finite differences in our DFT code (3 atoms): 46 s on 8 vCPUs (AMD EPYC)."]}